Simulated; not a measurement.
{"formula": "Ca2CuAs2", "space_group": "C2/m", "property": "plasma frequency and Fermi velocity", "method": {"name": "r²SCAN", "program": "The DFT code and BoltzTraP2 26.3.1", "known_error": "In our tests on 28 metals, its plasma frequencies missed the measured ones by 13% in the median and were mostly too high, most of all in the magnets Fe and FeSn, at 1.7 and 2.6 times the measured."}, "notes": ["BoltzTraP2 interpolated the bands from 765 irreducible k-points. The sums over the Fermi surface are at 300 K, without spin–orbit coupling. The plasma frequency is Drude's, unscreened. All electrons are taken to have one mean free path λ, which isn't calculated. Correlations that make electrons heavier are left out."], "caution": "Some of these results are doubtful; see the notes after them.", "structure": {"cell": {"a": 10.995, "b": 4.134, "c": 10.449, "beta": 111.52}, "sites": [["Ca", "4i", 0.0875, 0, 0.4072], ["Ca", "4i", 0.3065, 0, 0.8518], ["Cu", "4i", 0.4206, 0, 0.1803], ["As", "4i", 0.0506, 0, 0.9107], ["As", "4i", 0.3378, 0, 0.3593]], "relaxed_in": "r²SCAN", "starting_structure": "a calculated one from the Alexandria database"}, "values": {"plasma_frequency_eV": 0.76, "rms_fermi_velocity_1e5_m_per_s": 2.63, "resistivity_times_mean_free_path_1e-16_ohm_m2": 280, "lowest_plasma_frequency_eV": 0.51, "highest_plasma_frequency_eV": 1.05, "resistivity_times_mean_free_path_along_best_axis_1e-16_ohm_m2": 179, "resistivity_times_mean_free_path_along_worst_axis_1e-16_ohm_m2": 433}, "ground_state": {"method": "r²SCAN", "program": "dft", "energy_above_hull_meV_per_atom": 87, "magnetic_order": "none"}, "notes_on_the_results": {"notes": ["The plasma frequency is 1.05 eV along b, 0.62 at 7° from c and 0.51 at 7° from the normal to the bc plane, with a root mean square of 0.76. On their own k-mesh, these sums have 0.071 states per eV and atom at the Fermi level.", "The resistivity times λ is 179 × 10⁻¹⁶ Ω m² along b, 352 at 2° from c and 433 at 2° from the normal to the bc plane, with a harmonic mean of 280.", "In this method it has few carriers, whose number rests on a slight overlap of the bands, so these figures are only rough."]}, "run_times": {"this_property": ["r²SCAN single point with band energies, 5 runs (10 atoms, 200 k-points): from 18 s (bands at 111 k-points) to 40 s (bands at 320 k-points) on 16 vCPUs (Intel Xeon), summing to 2.4 min.", "BoltzTraP2, band interpolation and Boltzmann transport, 3 runs (10 atoms, 3 bands): from 2 s (111 irreducible k-points) to 5 s (765 irreducible k-points) on 4 vCPUs (AMD EPYC), summing to 9 s.", "Together these used 38 vCPU-minutes."]}}